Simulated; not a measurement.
{"formula": "TlCuSe", "space_group": "P4/nmm", "property": "relaxed structure and formation energy", "method": {"name": "r²SCAN+rVV10", "program": "our DFT code", "known_error": "On layered crystals in our tests, it missed measured formation enthalpies by 0.08 eV per atom and volumes by 1.9% on average. Its competing phases and elements may have used any of our builds. Put on one zero, their energies agreed within 0.13 meV per atom in nine of ten, but about one magnetic run in fifty ended in another state."}, "notes": ["A learned potential took the relaxation's first steps, and DFT finished it. No distortion of lower symmetry was looked for, except any that an order of spins or orbitals brings, so the crystal may be unstable against one.", "The values with spin–orbit coupling rest on a further run, with no atom moved. All the others leave it out. In our tests on six compounds, our DFT code and VASP differed by 0.01 eV per atom on average in the coupling's effect on the formation energy. The states at the Fermi level that it has with the coupling are averaged over about 0.1 eV.", "The hull is built from a list of measured and predicted phases of these elements, in the same method. Most of those were relaxed by a learned potential and then loosely by DFT, which in a few left the potential's cell as it was.", "In our tests the cohesive energies of 22 transition metals missed by 0.4 eV per atom on average, and a compound carries its elements' errors in proportion.", "Without spin–orbit coupling, which lowers free atoms of Tl, Pb, Bi and Po, the cohesive energy is too high.", "The formation energy is relative to hcp Tl, fcc Cu and trigonal Se.", "r²SCAN+rVV10 puts Cu's and Ag's filled d levels too high, so such a compound's gap is typically 0.6 to 1.1 eV too narrow, and can close."], "caution": "Some of these results are doubtful; see the notes after them.", "structure": {"origin_choice": 2, "cell": {"a": 4.008, "c": 8.336}, "sites": [["Tl", "2c", 0.25, 0.25, 0.3475], ["Cu", "2a", 0.75, 0.25, 0], ["Se", "2c", 0.25, 0.25, 0.8201]], "relaxed_in": "r²SCAN+rVV10", "before_relaxation": {"source": "a calculated one from the Open Quantum Materials Database", "space_group": "P4/nmm", "origin_choice": 2, "cell": {"a": 4.109, "c": 8.238}, "sites": [["Tl", "2c", 0.25, 0.25, 0.3447], ["Cu", "2a", 0.75, 0.25, 0], ["Se", "2c", 0.25, 0.25, 0.8178]]}}, "values": {"formation_energy_eV_per_atom": -0.288, "energy_above_hull_meV_per_atom": 26, "cohesive_energy_eV_per_atom": 3.35, "band_gap_eV": 0.07, "gap_is_direct": false, "least_direct_gap_eV": 0.93, "density_g_per_cm3": 8.61, "volume_Å3_per_atom": 22.31, "magnetic_order": "none", "formation_energy_with_spin_orbit_eV_per_atom": -0.25, "band_gap_with_spin_orbit_eV": 0.0, "states_at_fermi_level_with_spin_orbit_per_eV_per_atom": 0.03, "dimensions_of_bonding": 2, "is_polar": false, "nearest_neighbours_Å": {"Cu–Se": 2.5, "Tl–Se": 3.16}, "neighbours": {"Tl": "4 Se at 3.16 Å and 4 Cu at 3.52 Å", "Cu": "4 Se at 2.50 Å, 4 Cu at 2.83 Å and 4 Tl at 3.52 Å [CuSe₄ tetrahedron]", "Se": "4 Cu at 2.50 Å and 4 Tl at 3.16 Å"}, "shortest_distances_of_other_pairs_Å": {"Tl–Tl": 3.81}, "lowest_mixture_of_other_formulas": [{"formula": "TlCu2Se2", "space_group": "I4/mmm", "share_of_atoms": 0.556, "formation_energy_eV_per_atom": -0.312, "structure_is_from": "the Materials Project"}, {"formula": "Tl2Se", "space_group": "P3", "share_of_atoms": 0.333, "formation_energy_eV_per_atom": -0.424, "structure_is_by_analogy": true}, {"formula": "Cu", "share_of_atoms": 0.111}], "energy_above_that_mixture_meV_per_atom": 26}, "measured": ["Measured on TlCuSe (P4/nmm): band gap 0.56 eV (polycrystal, doped, Arrhenius fit of Hall carrier density).", "Measured: formation enthalpy -80.5 kJ/mol (298 K, EMF).", "Measured: formation enthalpy -81.37 kJ/mol (298 K, EMF).", "Measured: formation enthalpy -81.37 kJ/mol (298 K, EMF of cells with a Cu+ solid electrolyte)."], "notes_on_the_results": {"notes": ["With a gap as narrow as this crystal's, r²SCAN+rVV10 can put the wrong valley lowest, as it does in Ge.", "Through its 4 Se, Tl shares edges with 4 Tl and 4 Cu, and corners with 4 Tl (Tl–Se–Tl 128°) and 8 Cu. Through its 4 Se, Cu shares edges with 4 Tl and 4 Cu, and corners with 8 Tl and 4 Cu (Cu–Se–Cu 106°).", "The strongest bonds, judged by their lengths, form layers, and the shortest contact between those is Tl–Tl at 3.81 Å.", "Another structure of this formula, one built by analogy with a form of TlAgSe, in space group Pnma, lies 11 meV per atom below the crystal. That structure has a formation energy of −0.299 eV per atom and 22.9 Å³ per atom, and is listed with 12 atoms in its primitive cell. On its own mesh of k-points, that structure's gap is 0.4 eV in r²SCAN+rVV10 (a full calculation, which looks between those k-points, may find it up to 1 eV narrower, or closed).", "No moments survive from a start with parallel spins.", "The band gap is indirect, from a point near k = (0.14, 0.14, 0.49) to a point near k = (0.37, 0.37, 0.5). The least direct gap lies at a point near k = (0.3, 0, 0.5). Here k is in the reciprocal axes of the conventional cell.", "With spin–orbit coupling it has no gap, as the valence and conduction bands overlap by at least 0.03 eV."]}, "run_times": {"relaxation_and_ground_state": ["Our DFT code, r²SCAN+rVV10 single point, 5 runs (6 atoms): from 6 s (100 k-points, light settings) to 15 s (512 k-points) on 4 vCPUs (AMD EPYC), summing to 45 s.", "Our DFT code, r²SCAN+rVV10 relaxation, 2 runs (6 atoms): 13 s (294 k-points, 4 steps) and 15 s (128 k-points, 8 steps) on 4 vCPUs (AMD EPYC).", "Our DFT code, r²SCAN+rVV10 single point with band energies, 3 runs (6 atoms, 192 k-points): from 9 s (bands at 46 k-points) to 13 s (bands at 95 k-points) on 4 vCPUs (AMD EPYC), summing to 31 s.", "Our DFT code, r²SCAN+rVV10+SOC single point with band energies (6 atoms, 100 k-points, bands at 14 k-points): 15 s on 4 vCPUs (AMD EPYC).", "Our DFT code, r²SCAN+rVV10+SOC single point with density of states (6 atoms, 128 k-points, 1,024-point k-mesh for the density of states): 49 s on 16 vCPUs (AMD EPYC).", "Together these used 21 vCPU-minutes."]}}